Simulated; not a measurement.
{"material": "amorphous Be₀.₆Hf₀.₄O₁.₄ on GaN", "family": "amorphous insulators on GaN and silicon carbide", "design": {"channel": "GaN", "host": "Be", "guest": "Hf", "share": 0.4, "nitrogen": 0}, "what": "one periodic stack of amorphous Be₀.₆Hf₀.₄O₁.₄ and GaN(0001), with two interfaces", "formula": "Be32Ga120Hf21H18N120O83", "method": "Quenched from the melt with the learned potential PET-MAD, and partly relaxed in r²SCAN with the channel's inner planes held. The barriers use this stack's line-up, HSE06 edges for the channel, and dielectric-dependent PBE0 edges for the vibrating glass. The channel is two mirrored halves, whose backs are capped with hydrogen and face each other across a gap.", "check_against_measurements": {"summary": "Barriers for holes were compared with 18 photoemission values from three groups, mostly of simple oxides on GaN. A change of insulator within one group's values was 0.63 eV off, against 1.03 eV for predicting no change, but among the metal oxides alone it was hardly better than predicting no change. Barriers for electrons failed the same check (1.6 eV off, no better than no change), and oxynitrides, the interface's own dipole and the other properties are unchecked.", "properties": {"barrier for holes": {"bar": "missed, with an error in a change of 0.63 eV, where 0.5 was allowed and predicting no change gives 1.03", "least_change_taken_as_resolved": "0.65 eV"}}, "failed": {"barrier for electrons": "an error in a change of 1.63 eV, against a bar of 0.50 and 1.60 for predicting no change"}}, "known_limit": "Against 12 measured cases on GaN and SiC, ten of this method's conduction edges were within about 0.8 eV, as often high as low. MgO's was about 3 eV too low, and that of an oxide of Al and Ti 1.5 eV too high. So a change in the barrier for electrons between insulators was no better than predicting none.", "caveats": ["By our own rule, a cell is partly crystallised if its cations' strongest Bragg peak is over half a perfect crystal's. Glassy ones have 0.15 to 0.4 of it, and some lie between.", "The hybrid's gaps of these glasses can miss those of real films by about 2 eV either way. Silica's is 9.9 eV against a measured 8.9 (Afanas'ev and Stesmans, 2000), and MgO's barriers on GaN are 2.3 eV for holes and 0.1 for electrons, against a measured 1.2 and 2.8 (Supardan and colleagues, 2019)."], "quench_ps": 14.1, "partly_crystallised": false, "strongest_bragg_peak_of_the_cations": 0.263, "barriers_ev": {"electrons": 2.382, "holes": 1.417}, "r2scan_gap_at_one_k_point_ev": 2.361, "largest_force_left_ev_angstrom": 0.135, "structure_from_learned_potential": {"lattice_angstrom": [[9.567, 5.524, 0.0], [-9.567, 5.524, 0.0], [0.0, 0.0, 45.277]], "sites_fractional": [["Ga", 0.0016, 0.5025, 0.6211], ["Ga", 0.1738, 0.8366, 0.6204], ["Ga", 0.0001, 0.0018, 0.6192], ["Ga", 0.1645, 0.3327, 0.619], ["Ga", 0.3385, 0.6693, 0.6154], ["Ga", 0.3476, 0.1628, 0.6216], ["Ga", 0.4984, 0.498, 0.6195], ["Ga", 0.6681, 0.8327, 0.6182], ["Ga", 0.5086, 0.9976, 0.6197], ["Ga", 0.6713, 0.3376, 0.6211], ["Ga", 0.8375, 0.6711, 0.6193], ["Ga", 0.833, 0.1687, 0.6185], ["N", 0.1669, 0.6663, 0.6059], ["N", 0.3411, 0.998, 0.6052], ["N", 0.1748, 0.1671, 0.6083], ["N", 0.3314, 0.4956, 0.6045], ["N", 0.5059, 0.8354, 0.6032], ["N", 0.5042, 0.334, 0.6061], ["N", 0.6665, 0.6637, 0.6054], ["N", 0.8342, 0.0024, 0.6045], ["N", 0.667, 0.1693, 0.6056], ["N", 0.8365, 0.5038, 0.606], ["N", 0.0071, 0.8384, 0.6059], ["N", 0.0004, 0.3354, 0.6053], ["Ga", 0.1656, 0.6664, 0.5624], ["Ga", 0.3344, 0.9997, 0.5625], ["Ga", 0.1685, 0.1667, 0.5633], ["Ga", 0.3332, 0.4987, 0.5617], ["Ga", 0.5014, 0.8347, 0.5611], ["Ga", 0.5007, 0.3331, 0.5629], ["Ga", 0.6664, 0.6659, 0.5623], ["Ga", 0.8332, 0.0004, 0.5619], ["Ga", 0.6661, 0.167, 0.5625], ["Ga", 0.8335, 0.5002, 0.5628], ["Ga", 0.0013, 0.834, 0.5625], ["Ga", 1.0, 0.334, 0.5623], ["N", 0.0, 0.5, 0.5482], ["N", 0.1667, 0.8333, 0.5482], ["N", 0.0, 0.0, 0.5482], ["N", 0.1667, 0.3333, 0.5482], ["N", 0.3333, 0.6667, 0.5482], ["N", 0.3333, 0.1667, 0.5482], ["N", 0.5, 0.5, 0.5482], ["N", 0.6667, 0.8333, 0.5482], ["N", 0.5, 0.0, 0.5482], ["N", 0.6667, 0.3333, 0.5482], ["N", 0.8333, 0.6667, 0.5482], ["N", 0.8333, 0.1667, 0.5482], ["Ga", 0.0, 0.5, 0.505], ["Ga", 0.1667, 0.8333, 0.505], ["Ga", 0.0, 0.0, 0.505], ["Ga", 0.1667, 0.3333, 0.505], ["Ga", 0.3333, 0.6667, 0.505], ["Ga", 0.3333, 0.1667, 0.505], ["Ga", 0.5, 0.5, 0.505], ["Ga", 0.6667, 0.8333, 0.505], ["Ga", 0.5, 0.0, 0.505], ["Ga", 0.6667, 0.3333, 0.505], ["Ga", 0.8333, 0.6667, 0.505], ["Ga", 0.8333, 0.1667, 0.505], ["N", 0.1667, 0.6667, 0.4908], ["N", 0.3333, 1.0, 0.4908], ["N", 0.1667, 0.1667, 0.4908], ["N", 0.3333, 0.5, 0.4908], ["N", 0.5, 0.8333, 0.4908], ["N", 0.5, 0.3333, 0.4908], ["N", 0.6667, 0.6667, 0.4908], ["N", 0.8333, 1.0, 0.4908], ["N", 0.6667, 0.1667, 0.4908], ["N", 0.8333, 0.5, 0.4908], ["N", 0.0, 0.8333, 0.4908], ["N", 1.0, 0.3333, 0.4908], ["Ga", 0.1667, 0.6667, 0.4476], ["Ga", 0.3333, 1.0, 0.4476], ["Ga", 0.1667, 0.1667, 0.4476], ["Ga", 0.3333, 0.5, 0.4476], ["Ga", 0.5, 0.8333, 0.4476], ["Ga", 0.5, 0.3333, 0.4476], ["Ga", 0.6667, 0.6667, 0.4476], ["Ga", 0.8333, 1.0, 0.4476], ["Ga", 0.6667, 0.1667, 0.4476], ["Ga", 0.8333, 0.5, 0.4476], ["Ga", 0.0, 0.8333, 0.4476], ["Ga", 1.0, 0.3333, 0.4476], ["N", 0.0, 0.5, 0.4335], ["N", 0.1667, 0.8333, 0.4335], ["N", 0.0, 0.0, 0.4335], ["N", 0.1667, 0.3333, 0.4335], ["N", 0.3333, 0.6667, 0.4335], ["N", 0.3333, 0.1667, 0.4335], ["N", 0.5, 0.5, 0.4335], ["N", 0.6667, 0.8333, 0.4335], ["N", 0.5, 0.0, 0.4335], ["N", 0.6667, 0.3333, 0.4335], ["N", 0.8333, 0.6667, 0.4335], ["N", 0.8333, 0.1667, 0.4335], ["Ga", 0.0, 0.5, 0.3902], ["Ga", 0.1667, 0.8333, 0.3902], ["Ga", 0.0, 0.0, 0.3902], ["Ga", 0.1667, 0.3333, 0.3902], ["Ga", 0.3333, 0.6667, 0.3902], ["Ga", 0.3333, 0.1667, 0.3902], ["Ga", 0.5, 0.5, 0.3902], ["Ga", 0.6667, 0.8333, 0.3902], ["Ga", 0.5, 0.0, 0.3902], ["Ga", 0.6667, 0.3333, 0.3902], ["Ga", 0.8333, 0.6667, 0.3902], ["Ga", 0.8333, 0.1667, 0.3902], ["N", 0.1667, 0.6667, 0.3761], ["N", 0.3333, 1.0, 0.3761], ["N", 0.1667, 0.1667, 0.3761], ["N", 0.3333, 0.5, 0.3761], ["N", 0.5, 0.8333, 0.3761], ["N", 0.5, 0.3333, 0.3761], ["N", 0.6667, 0.6667, 0.3761], ["N", 0.8333, 1.0, 0.3761], ["N", 0.6667, 0.1667, 0.3761], ["N", 0.8333, 0.5, 0.3761], ["N", 0.0, 0.8333, 0.3761], ["N", 1.0, 0.3333, 0.3761], ["H", 0.3333, 1.0, 0.3536], ["H", 0.1667, 0.1667, 0.3536], ["H", 0.3333, 0.5, 0.3536], ["H", 0.5, 0.8333, 0.3536], ["H", 0.6667, 0.6667, 0.3536], ["H", 0.6667, 0.1667, 0.3536], ["H", 0.8333, 0.5, 0.3536], ["H", 0.0, 0.8333, 0.3536], ["H", 1.0, 0.3333, 0.3536], ["Ga", 0.0044, 0.5084, 0.9991], ["Ga", 0.1677, 0.8372, 0.0017], ["Ga", 0.9977, 0.9984, 0.0037], ["Ga", 0.1664, 0.334, 0.9999], ["Ga", 0.3287, 0.668, 0.9974], ["Ga", 0.3416, 0.1769, 1.0], ["Ga", 0.4955, 0.5023, 0.9997], ["Ga", 0.6678, 0.8356, 0.9998], ["Ga", 0.5004, 0.0035, 0.9988], ["Ga", 0.6776, 0.3376, 0.0005], ["Ga", 0.8325, 0.6646, 0.0009], ["Ga", 0.8367, 0.1659, 0.0013], ["N", 0.17, 0.6719, 0.0146], ["N", 0.3357, 0.0067, 0.0139], ["N", 0.1696, 0.1682, 0.0144], ["N", 0.3323, 0.5042, 0.014], ["N", 0.498, 0.8336, 0.0121], ["N", 0.5082, 0.3407, 0.0129], ["N", 0.6644, 0.6665, 0.0138], ["N", 0.8319, 0.9987, 0.0159], ["N", 0.6685, 0.167, 0.0146], ["N", 0.8379, 0.5033, 0.0154], ["N", 0.9981, 0.8304, 0.0152], ["N", 0.0008, 0.3381, 0.0134], ["Ga", 0.1674, 0.6668, 0.0573], ["Ga", 0.3342, 0.0012, 0.0572], ["Ga", 0.1678, 0.1676, 0.0575], ["Ga", 0.3334, 0.5013, 0.057], ["Ga", 0.4991, 0.8329, 0.0563], ["Ga", 0.5016, 0.3347, 0.0569], ["Ga", 0.6663, 0.6666, 0.0571], ["Ga", 0.8325, 0.9996, 0.0583], ["Ga", 0.6667, 0.1665, 0.0573], ["Ga", 0.8344, 0.5004, 0.0577], ["Ga", 0.9996, 0.832, 0.058], ["Ga", 0.0002, 0.3345, 0.0569], ["N", 0.0, 0.5, 0.0715], ["N", 0.1667, 0.8333, 0.0715], ["N", 0.0, 0.0, 0.0715], ["N", 0.1667, 0.3333, 0.0715], ["N", 0.3333, 0.6667, 0.0715], ["N", 0.3333, 0.1667, 0.0715], ["N", 0.5, 0.5, 0.0715], ["N", 0.6667, 0.8333, 0.0715], ["N", 0.5, 0.0, 0.0715], ["N", 0.6667, 0.3333, 0.0715], ["N", 0.8333, 0.6667, 0.0715], ["N", 0.8333, 0.1667, 0.0715], ["Ga", 0.0, 0.5, 0.1147], ["Ga", 0.1667, 0.8333, 0.1147], ["Ga", 0.0, 0.0, 0.1147], ["Ga", 0.1667, 0.3333, 0.1147], ["Ga", 0.3333, 0.6667, 0.1147], ["Ga", 0.3333, 0.1667, 0.1147], ["Ga", 0.5, 0.5, 0.1147], ["Ga", 0.6667, 0.8333, 0.1147], ["Ga", 0.5, 0.0, 0.1147], ["Ga", 0.6667, 0.3333, 0.1147], ["Ga", 0.8333, 0.6667, 0.1147], ["Ga", 0.8333, 0.1667, 0.1147], ["N", 0.1667, 0.6667, 0.1289], ["N", 0.3333, 1.0, 0.1289], ["N", 0.1667, 0.1667, 0.1289], ["N", 0.3333, 0.5, 0.1289], ["N", 0.5, 0.8333, 0.1289], ["N", 0.5, 0.3333, 0.1289], ["N", 0.6667, 0.6667, 0.1289], ["N", 0.8333, 1.0, 0.1289], ["N", 0.6667, 0.1667, 0.1289], ["N", 0.8333, 0.5, 0.1289], ["N", 0.0, 0.8333, 0.1289], ["N", 1.0, 0.3333, 0.1289], ["Ga", 0.1667, 0.6667, 0.1721], ["Ga", 0.3333, 1.0, 0.1721], ["Ga", 0.1667, 0.1667, 0.1721], ["Ga", 0.3333, 0.5, 0.1721], ["Ga", 0.5, 0.8333, 0.1721], ["Ga", 0.5, 0.3333, 0.1721], ["Ga", 0.6667, 0.6667, 0.1721], ["Ga", 0.8333, 1.0, 0.1721], ["Ga", 0.6667, 0.1667, 0.1721], ["Ga", 0.8333, 0.5, 0.1721], ["Ga", 0.0, 0.8333, 0.1721], ["Ga", 1.0, 0.3333, 0.1721], ["N", 0.0, 0.5, 0.1862], ["N", 0.1667, 0.8333, 0.1862], ["N", 0.0, 0.0, 0.1862], ["N", 0.1667, 0.3333, 0.1862], ["N", 0.3333, 0.6667, 0.1862], ["N", 0.3333, 0.1667, 0.1862], ["N", 0.5, 0.5, 0.1862], ["N", 0.6667, 0.8333, 0.1862], ["N", 0.5, 0.0, 0.1862], ["N", 0.6667, 0.3333, 0.1862], ["N", 0.8333, 0.6667, 0.1862], ["N", 0.8333, 0.1667, 0.1862], ["Ga", 0.0, 0.5, 0.2294], ["Ga", 0.1667, 0.8333, 0.2294], ["Ga", 0.0, 0.0, 0.2294], ["Ga", 0.1667, 0.3333, 0.2294], ["Ga", 0.3333, 0.6667, 0.2294], ["Ga", 0.3333, 0.1667, 0.2294], ["Ga", 0.5, 0.5, 0.2294], ["Ga", 0.6667, 0.8333, 0.2294], ["Ga", 0.5, 0.0, 0.2294], ["Ga", 0.6667, 0.3333, 0.2294], ["Ga", 0.8333, 0.6667, 0.2294], ["Ga", 0.8333, 0.1667, 0.2294], ["N", 0.1667, 0.6667, 0.2436], ["N", 0.3333, 1.0, 0.2436], ["N", 0.1667, 0.1667, 0.2436], ["N", 0.3333, 0.5, 0.2436], ["N", 0.5, 0.8333, 0.2436], ["N", 0.5, 0.3333, 0.2436], ["N", 0.6667, 0.6667, 0.2436], ["N", 0.8333, 1.0, 0.2436], ["N", 0.6667, 0.1667, 0.2436], ["N", 0.8333, 0.5, 0.2436], ["N", 0.0, 0.8333, 0.2436], ["N", 1.0, 0.3333, 0.2436], ["H", 0.3333, 1.0, 0.2661], ["H", 0.1667, 0.1667, 0.2661], ["H", 0.3333, 0.5, 0.2661], ["H", 0.5, 0.8333, 0.2661], ["H", 0.6667, 0.6667, 0.2661], ["H", 0.6667, 0.1667, 0.2661], ["H", 0.8333, 0.5, 0.2661], ["H", 0.0, 0.8333, 0.2661], ["H", 1.0, 0.3333, 0.2661], ["Hf", 0.2229, 0.1691, 0.8817], ["Be", 0.036, 0.482, 0.692], ["O", 0.6641, 0.6709, 0.8561], ["Hf", 0.3121, 0.5077, 0.6811], ["O", 0.4074, 0.9517, 0.8742], ["O", 0.5235, 0.4591, 0.7594], ["Be", 0.4266, 0.3433, 0.7321], ["Be", 0.5456, 0.453, 0.6857], ["O", 0.2136, 0.0344, 0.8475], ["O", 0.1787, 0.3415, 0.9604], ["O", 0.4419, 0.0862, 0.8164], ["O", 0.8806, 0.7437, 0.8094], ["O", 0.3089, 0.1885, 0.7436], ["Hf", 0.8264, 0.9481, 0.7389], ["Be", 0.854, 0.2362, 0.8408], ["O", 0.6635, 0.241, 0.9006], ["Be", 0.1769, 0.1556, 0.7254], ["Hf", 0.6739, 0.6591, 0.9363], ["O", 0.7358, 0.3483, 0.9611], ["O", 0.136, 0.7164, 0.9107], ["O", 0.4078, 0.2811, 0.8559], ["Be", 0.8536, 0.5088, 0.948], ["Be", 0.8338, 0.3402, 0.6724], ["O", 0.9061, 0.3524, 0.7064], ["O", 0.8005, 0.6217, 0.9603], ["O", 0.1939, 0.1695, 0.6912], ["O", 0.4431, 0.6055, 0.8987], ["O", 0.7123, 0.8589, 0.8103], ["O", 0.6886, 0.8253, 0.9594], ["O", 0.0967, 0.2241, 0.8602], ["O", 0.1881, 0.5719, 0.7009], ["O", 0.7652, 0.0816, 0.9073], ["Hf", 0.7553, 0.2093, 0.7391], ["O", 0.3367, 0.6945, 0.7496], ["Be", 0.6336, 0.7766, 0.8396], ["O", 0.9988, 0.8203, 0.8622], ["Be", 0.8763, 0.8929, 0.8034], ["O", 0.8442, 0.84, 0.7047], ["O", 0.3749, 0.5385, 0.7871], ["O", 0.1375, 0.3443, 0.6611], ["Be", 0.8189, 0.8479, 0.6696], ["O", 0.2301, 0.7905, 0.828], ["Be", 0.0543, 0.9456, 0.8405], ["O", 0.8536, 0.4964, 0.9126], ["Hf", 0.8297, 0.6389, 0.8473], ["O", 0.9706, 0.4899, 0.6617], ["O", 0.6302, 0.163, 0.7018], ["Hf", 0.8604, 0.9954, 0.9311], ["Be", 0.1486, 0.6259, 0.8383], ["O", 0.3369, 0.3369, 0.909], ["O", 0.021, 0.124, 0.7292], ["O", 0.1736, 0.8519, 0.9605], ["O", 0.6713, 0.8238, 0.659], ["O", 0.7863, 0.0611, 0.7056], ["Be", 0.2954, 0.5242, 0.8164], ["O", 0.4706, 0.5025, 0.9573], ["Hf", 0.5107, 0.9704, 0.8387], ["Be", 0.9463, 0.5317, 0.7599], ["Be", 0.0188, 0.1634, 0.8298], ["Be", 0.6989, 0.4011, 0.8989], ["O", 0.4029, 0.1445, 0.6603], ["O", 0.3511, 0.4334, 0.7188], ["Be", 0.0425, 0.2968, 0.881], ["O", 0.5908, 0.4512, 0.917], ["O", 0.988, 0.0162, 0.8225], ["Hf", 0.2843, 0.4916, 0.933], ["Be", 0.0084, 0.3877, 0.7964], ["O", 0.3385, 0.2221, 0.8006], ["Be", 0.341, 0.1995, 0.6839], ["Be", 0.1244, 0.7962, 0.7465], ["Hf", 0.5089, 0.4768, 0.8751], ["O", 0.2366, 0.0093, 0.9032], ["O", 0.9939, 0.9817, 0.9633], ["Be", 0.6424, 0.917, 0.7881], ["O", 0.6865, 0.4592, 0.8674], ["Hf", 0.7548, 0.651, 0.7737], ["O", 0.1173, 0.411, 0.9052], ["Be", 0.7467, 0.1794, 0.8829], ["Hf", 0.9936, 0.1633, 0.6852], ["Hf", 0.6837, 0.1652, 0.9395], ["Hf", 0.175, 0.0236, 0.9429], ["Be", 0.3564, 0.1512, 0.8317], ["O", 0.654, 0.7478, 0.7539], ["O", 0.7339, 0.0364, 0.7636], ["O", 0.4897, 0.8831, 0.7954], ["O", 0.6648, 0.5154, 0.8087], ["Hf", 0.2045, 0.8467, 0.8734], ["O", 0.6914, 0.3443, 0.6621], ["O", 0.5087, 0.7886, 0.8515], ["O", 0.827, 0.1905, 0.6595], ["O", 0.6537, 0.567, 0.704], ["Hf", 0.024, 0.5239, 0.8921], ["O", 0.3469, 0.1989, 0.9577], ["Be", 0.1855, 0.8182, 0.6927], ["O", 0.797, 0.8127, 0.9109], ["O", 0.9588, 0.255, 0.8161], ["Hf", 0.4567, 0.6051, 0.7448], ["O", 0.2352, 0.6379, 0.8681], ["O", 0.0611, 0.0903, 0.9135], ["O", 0.2612, 0.9121, 0.7638], ["O", 0.9073, 0.8785, 0.7682], ["O", 0.855, 0.7191, 0.6587], ["O", 0.9159, 0.3838, 0.7694], ["O", 0.9913, 0.5804, 0.8518], ["O", 0.9124, 0.3081, 0.8717], ["Hf", 0.8528, 0.6661, 0.7013], ["O", 0.4645, 0.7052, 0.7036], ["Hf", 0.4004, 0.1138, 0.7728], ["Be", 0.3801, 0.9254, 0.6738], ["O", 0.8388, 0.5742, 0.7461], ["Be", 0.1485, 0.7018, 0.9464], ["O", 0.2215, 0.8548, 0.6596], ["O", 0.5933, 0.202, 0.7588], ["O", 0.2833, 0.6503, 0.9562], ["O", 0.0819, 0.6673, 0.7663], ["O", 0.4597, 0.4661, 0.6598], ["Be", 0.4412, 0.3575, 0.9368], ["Be", 0.3953, 0.6775, 0.873], ["Be", 0.6836, 0.0816, 0.6814], ["O", 0.5301, 0.9646, 0.6613], ["Hf", 0.4591, 0.4241, 0.804], ["O", 0.3323, 0.8599, 0.7046], ["O", 0.481, 0.3058, 0.7011], ["O", 0.7044, 0.1219, 0.8483], ["O", 0.0102, 0.5627, 0.9599], ["O", 0.1585, 0.5342, 0.8102], ["O", 0.0662, 0.7777, 0.7145], ["Be", 0.5234, 0.7844, 0.6718], ["O", 0.8293, 0.1319, 0.9612], ["O", 0.3845, 0.6761, 0.654], ["Hf", 0.2756, 0.7559, 0.7861], ["Be", 0.5649, 0.2389, 0.6833], ["Be", 0.3268, 0.7228, 0.7151], ["O", 0.9491, 0.0032, 0.6589], ["O", 0.3803, 0.4899, 0.8391], ["O", 0.5141, 0.0331, 0.959]]}, "structure_after_r2scan": {"lattice_angstrom": [[9.567, 5.524, 0.0], [-9.567, 5.524, 0.0], [0.0, 0.0, 45.277]], "sites_fractional": [["Ga", 0.999, 0.501, 0.6211], ["Ga", 0.1727, 0.8357, 0.6204], ["Ga", 0.9971, 0.9993, 0.6191], ["Ga", 0.1615, 0.3309, 0.6188], ["Ga", 0.3369, 0.6682, 0.6159], ["Ga", 0.3445, 0.1626, 0.6212], ["Ga", 0.4958, 0.4962, 0.6197], ["Ga", 0.6652, 0.8314, 0.6185], ["Ga", 0.5062, 0.9985, 0.6196], ["Ga", 0.6684, 0.3364, 0.6209], ["Ga", 0.8351, 0.669, 0.6192], ["Ga", 0.8305, 0.1685, 0.6189], ["N", 0.1656, 0.6651, 0.606], ["N", 0.3388, 0.9977, 0.6049], ["N", 0.1714, 0.1655, 0.6081], ["N", 0.3293, 0.4945, 0.6047], ["N", 0.5035, 0.8345, 0.6035], ["N", 0.5021, 0.3336, 0.6058], ["N", 0.6644, 0.6628, 0.6055], ["N", 0.8315, 0.0015, 0.6048], ["N", 0.6656, 0.1692, 0.6054], ["N", 0.8344, 0.5025, 0.6059], ["N", 0.0051, 0.8367, 0.6059], ["N", 0.9981, 0.3343, 0.6052], ["Ga", 0.1654, 0.6662, 0.5626], ["Ga", 0.3343, 0.9997, 0.5624], ["Ga", 0.1681, 0.1665, 0.5632], ["Ga", 0.333, 0.4987, 0.5619], ["Ga", 0.5012, 0.8346, 0.5613], ["Ga", 0.5006, 0.3333, 0.5628], ["Ga", 0.6661, 0.6658, 0.5624], ["Ga", 0.8327, 0.0004, 0.562], ["Ga", 0.666, 0.167, 0.5625], ["Ga", 0.8332, 0.5, 0.5628], ["Ga", 0.0011, 0.8338, 0.5626], ["Ga", 0.9995, 0.3339, 0.5623], ["N", 0.0, 0.5, 0.5482], ["N", 0.1667, 0.8333, 0.5482], ["N", 0.0, 0.0, 0.5482], ["N", 0.1667, 0.3333, 0.5482], ["N", 0.3333, 0.6667, 0.5482], ["N", 0.3333, 0.1667, 0.5482], ["N", 0.5, 0.5, 0.5482], ["N", 0.6667, 0.8333, 0.5482], ["N", 0.5, 0.0, 0.5482], ["N", 0.6667, 0.3333, 0.5482], ["N", 0.8333, 0.6667, 0.5482], ["N", 0.8333, 0.1667, 0.5482], ["Ga", 0.0, 0.5, 0.505], ["Ga", 0.1667, 0.8333, 0.505], ["Ga", 0.0, 0.0, 0.505], ["Ga", 0.1667, 0.3333, 0.505], ["Ga", 0.3333, 0.6667, 0.505], ["Ga", 0.3333, 0.1667, 0.505], ["Ga", 0.5, 0.5, 0.505], ["Ga", 0.6667, 0.8333, 0.505], ["Ga", 0.5, 0.0, 0.505], ["Ga", 0.6667, 0.3333, 0.505], ["Ga", 0.8333, 0.6667, 0.505], ["Ga", 0.8333, 0.1667, 0.505], ["N", 0.1667, 0.6667, 0.4908], ["N", 0.3333, 1.0, 0.4908], ["N", 0.1667, 0.1667, 0.4908], ["N", 0.3333, 0.5, 0.4908], ["N", 0.5, 0.8333, 0.4908], ["N", 0.5, 0.3333, 0.4908], ["N", 0.6667, 0.6667, 0.4908], ["N", 0.8333, 1.0, 0.4908], ["N", 0.6667, 0.1667, 0.4908], ["N", 0.8333, 0.5, 0.4908], ["N", 0.0, 0.8333, 0.4908], ["N", 1.0, 0.3333, 0.4908], ["Ga", 0.1667, 0.6667, 0.4476], ["Ga", 0.3333, 1.0, 0.4476], ["Ga", 0.1667, 0.1667, 0.4476], ["Ga", 0.3333, 0.5, 0.4476], ["Ga", 0.5, 0.8333, 0.4476], ["Ga", 0.5, 0.3333, 0.4476], ["Ga", 0.6667, 0.6667, 0.4476], ["Ga", 0.8333, 1.0, 0.4476], ["Ga", 0.6667, 0.1667, 0.4476], ["Ga", 0.8333, 0.5, 0.4476], ["Ga", 0.0, 0.8333, 0.4476], ["Ga", 1.0, 0.3333, 0.4476], ["N", 0.0, 0.5, 0.4335], ["N", 0.1667, 0.8333, 0.4335], ["N", 0.0, 0.0, 0.4335], ["N", 0.1667, 0.3333, 0.4335], ["N", 0.3333, 0.6667, 0.4335], ["N", 0.3333, 0.1667, 0.4335], ["N", 0.5, 0.5, 0.4335], ["N", 0.6667, 0.8333, 0.4335], ["N", 0.5, 0.0, 0.4335], ["N", 0.6667, 0.3333, 0.4335], ["N", 0.8333, 0.6667, 0.4335], ["N", 0.8333, 0.1667, 0.4335], ["Ga", 0.0, 0.5, 0.3902], ["Ga", 0.1667, 0.8333, 0.3902], ["Ga", 0.0, 0.0, 0.3902], ["Ga", 0.1667, 0.3333, 0.3902], ["Ga", 0.3333, 0.6667, 0.3902], ["Ga", 0.3333, 0.1667, 0.3902], ["Ga", 0.5, 0.5, 0.3902], ["Ga", 0.6667, 0.8333, 0.3902], ["Ga", 0.5, 0.0, 0.3902], ["Ga", 0.6667, 0.3333, 0.3902], ["Ga", 0.8333, 0.6667, 0.3902], ["Ga", 0.8333, 0.1667, 0.3902], ["N", 0.1667, 0.6667, 0.3761], ["N", 0.3333, 1.0, 0.3761], ["N", 0.1667, 0.1667, 0.3761], ["N", 0.3333, 0.5, 0.3761], ["N", 0.5, 0.8333, 0.3761], ["N", 0.5, 0.3333, 0.3761], ["N", 0.6667, 0.6667, 0.3761], ["N", 0.8333, 1.0, 0.3761], ["N", 0.6667, 0.1667, 0.3761], ["N", 0.8333, 0.5, 0.3761], ["N", 0.0, 0.8333, 0.3761], ["N", 1.0, 0.3333, 0.3761], ["H", 0.3333, 1.0, 0.3536], ["H", 0.1667, 0.1667, 0.3536], ["H", 0.3333, 0.5, 0.3536], ["H", 0.5, 0.8333, 0.3536], ["H", 0.6667, 0.6667, 0.3536], ["H", 0.6667, 0.1667, 0.3536], ["H", 0.8333, 0.5, 0.3536], ["H", 0.0, 0.8333, 0.3536], ["H", 1.0, 0.3333, 0.3536], ["Ga", 0.0038, 0.5097, 0.999], ["Ga", 0.1658, 0.8373, 0.0012], ["Ga", 0.9953, 0.9969, 0.0036], ["Ga", 0.165, 0.3314, 0.9997], ["Ga", 0.3297, 0.6644, 0.9981], ["Ga", 0.341, 0.175, 1.0], ["Ga", 0.4933, 0.4992, 0.9996], ["Ga", 0.6661, 0.8342, 1.0], ["Ga", 0.499, 0.0007, 0.9992], ["Ga", 0.6758, 0.3358, 0.0009], ["Ga", 0.829, 0.6624, 0.0007], ["Ga", 0.8347, 0.165, 0.0009], ["N", 0.1701, 0.6727, 0.0142], ["N", 0.3342, 0.0047, 0.0138], ["N", 0.1684, 0.1655, 0.0144], ["N", 0.3305, 0.4996, 0.0146], ["N", 0.4974, 0.8321, 0.0127], ["N", 0.5068, 0.3387, 0.0132], ["N", 0.6622, 0.6647, 0.0138], ["N", 0.8305, 0.9983, 0.0158], ["N", 0.6671, 0.1654, 0.0147], ["N", 0.8365, 0.5024, 0.0155], ["N", 0.9954, 0.8287, 0.015], ["N", 0.9999, 0.3381, 0.0129], ["Ga", 0.1674, 0.6671, 0.057], ["Ga", 0.3338, 0.0009, 0.0571], ["Ga", 0.1676, 0.1672, 0.0574], ["Ga", 0.333, 0.5004, 0.0571], ["Ga", 0.4991, 0.8328, 0.0564], ["Ga", 0.5013, 0.3345, 0.057], ["Ga", 0.6659, 0.6663, 0.0571], ["Ga", 0.8322, 0.9996, 0.0582], ["Ga", 0.6666, 0.1662, 0.0573], ["Ga", 0.8342, 0.5004, 0.0577], ["Ga", 0.9992, 0.8318, 0.0578], ["Ga", 0.0001, 0.3346, 0.0566], ["N", 0.0, 0.5, 0.0715], ["N", 0.1667, 0.8333, 0.0715], ["N", 0.0, 0.0, 0.0715], ["N", 0.1667, 0.3333, 0.0715], ["N", 0.3333, 0.6667, 0.0715], ["N", 0.3333, 0.1667, 0.0715], ["N", 0.5, 0.5, 0.0715], ["N", 0.6667, 0.8333, 0.0715], ["N", 0.5, 0.0, 0.0715], ["N", 0.6667, 0.3333, 0.0715], ["N", 0.8333, 0.6667, 0.0715], ["N", 0.8333, 0.1667, 0.0715], ["Ga", 0.0, 0.5, 0.1147], ["Ga", 0.1667, 0.8333, 0.1147], ["Ga", 0.0, 0.0, 0.1147], ["Ga", 0.1667, 0.3333, 0.1147], ["Ga", 0.3333, 0.6667, 0.1147], ["Ga", 0.3333, 0.1667, 0.1147], ["Ga", 0.5, 0.5, 0.1147], ["Ga", 0.6667, 0.8333, 0.1147], ["Ga", 0.5, 0.0, 0.1147], ["Ga", 0.6667, 0.3333, 0.1147], ["Ga", 0.8333, 0.6667, 0.1147], ["Ga", 0.8333, 0.1667, 0.1147], ["N", 0.1667, 0.6667, 0.1289], ["N", 0.3333, 1.0, 0.1289], ["N", 0.1667, 0.1667, 0.1289], ["N", 0.3333, 0.5, 0.1289], ["N", 0.5, 0.8333, 0.1289], ["N", 0.5, 0.3333, 0.1289], ["N", 0.6667, 0.6667, 0.1289], ["N", 0.8333, 1.0, 0.1289], ["N", 0.6667, 0.1667, 0.1289], ["N", 0.8333, 0.5, 0.1289], ["N", 0.0, 0.8333, 0.1289], ["N", 1.0, 0.3333, 0.1289], ["Ga", 0.1667, 0.6667, 0.1721], ["Ga", 0.3333, 1.0, 0.1721], ["Ga", 0.1667, 0.1667, 0.1721], ["Ga", 0.3333, 0.5, 0.1721], ["Ga", 0.5, 0.8333, 0.1721], ["Ga", 0.5, 0.3333, 0.1721], ["Ga", 0.6667, 0.6667, 0.1721], ["Ga", 0.8333, 1.0, 0.1721], ["Ga", 0.6667, 0.1667, 0.1721], ["Ga", 0.8333, 0.5, 0.1721], ["Ga", 0.0, 0.8333, 0.1721], ["Ga", 1.0, 0.3333, 0.1721], ["N", 0.0, 0.5, 0.1862], ["N", 0.1667, 0.8333, 0.1862], ["N", 0.0, 0.0, 0.1862], ["N", 0.1667, 0.3333, 0.1862], ["N", 0.3333, 0.6667, 0.1862], ["N", 0.3333, 0.1667, 0.1862], ["N", 0.5, 0.5, 0.1862], ["N", 0.6667, 0.8333, 0.1862], ["N", 0.5, 0.0, 0.1862], ["N", 0.6667, 0.3333, 0.1862], ["N", 0.8333, 0.6667, 0.1862], ["N", 0.8333, 0.1667, 0.1862], ["Ga", 0.0, 0.5, 0.2294], ["Ga", 0.1667, 0.8333, 0.2294], ["Ga", 0.0, 0.0, 0.2294], ["Ga", 0.1667, 0.3333, 0.2294], ["Ga", 0.3333, 0.6667, 0.2294], ["Ga", 0.3333, 0.1667, 0.2294], ["Ga", 0.5, 0.5, 0.2294], ["Ga", 0.6667, 0.8333, 0.2294], ["Ga", 0.5, 0.0, 0.2294], ["Ga", 0.6667, 0.3333, 0.2294], ["Ga", 0.8333, 0.6667, 0.2294], ["Ga", 0.8333, 0.1667, 0.2294], ["N", 0.1667, 0.6667, 0.2436], ["N", 0.3333, 1.0, 0.2436], ["N", 0.1667, 0.1667, 0.2436], ["N", 0.3333, 0.5, 0.2436], ["N", 0.5, 0.8333, 0.2436], ["N", 0.5, 0.3333, 0.2436], ["N", 0.6667, 0.6667, 0.2436], ["N", 0.8333, 1.0, 0.2436], ["N", 0.6667, 0.1667, 0.2436], ["N", 0.8333, 0.5, 0.2436], ["N", 0.0, 0.8333, 0.2436], ["N", 1.0, 0.3333, 0.2436], ["H", 0.3333, 1.0, 0.2661], ["H", 0.1667, 0.1667, 0.2661], ["H", 0.3333, 0.5, 0.2661], ["H", 0.5, 0.8333, 0.2661], ["H", 0.6667, 0.6667, 0.2661], ["H", 0.6667, 0.1667, 0.2661], ["H", 0.8333, 0.5, 0.2661], ["H", 0.0, 0.8333, 0.2661], ["H", 1.0, 0.3333, 0.2661], ["Hf", 0.2133, 0.1639, 0.8804], ["Be", 0.0277, 0.4818, 0.6924], ["O", 0.655, 0.6657, 0.8562], ["Hf", 0.3015, 0.4966, 0.6814], ["O", 0.3937, 0.9482, 0.8742], ["O", 0.5122, 0.4477, 0.7596], ["Be", 0.4172, 0.3337, 0.7324], ["Be", 0.5387, 0.4467, 0.6859], ["O", 0.2019, 0.0278, 0.8467], ["O", 0.1714, 0.321, 0.9602], ["O", 0.4292, 0.0769, 0.816], ["O", 0.873, 0.7392, 0.8092], ["O", 0.299, 0.1783, 0.743], ["Hf", 0.8139, 0.9408, 0.7387], ["Be", 0.841, 0.2289, 0.8408], ["O", 0.6519, 0.234, 0.9005], ["Be", 0.1673, 0.1476, 0.7252], ["Hf", 0.6636, 0.6542, 0.936], ["O", 0.7295, 0.3433, 0.9614], ["O", 0.1142, 0.7132, 0.91], ["O", 0.3987, 0.2767, 0.854], ["Be", 0.8414, 0.5018, 0.9481], ["Be", 0.8274, 0.3406, 0.6727], ["O", 0.893, 0.3593, 0.7071], ["O", 0.7907, 0.6167, 0.9602], ["O", 0.1857, 0.1628, 0.6909], ["O", 0.4334, 0.5944, 0.8986], ["O", 0.7002, 0.8499, 0.8102], ["O", 0.6828, 0.8208, 0.9596], ["O", 0.0867, 0.2203, 0.8597], ["O", 0.1809, 0.5647, 0.7011], ["O", 0.7531, 0.0739, 0.907], ["Hf", 0.7444, 0.2043, 0.7392], ["O", 0.3299, 0.6868, 0.7499], ["Be", 0.6223, 0.7701, 0.8397], ["O", 0.9862, 0.8156, 0.8619], ["Be", 0.8648, 0.8872, 0.8033], ["O", 0.8378, 0.8334, 0.7048], ["O", 0.3555, 0.5181, 0.7867], ["O", 0.1299, 0.3358, 0.6608], ["Be", 0.8146, 0.8401, 0.6698], ["O", 0.221, 0.783, 0.8281], ["Be", 0.042, 0.9393, 0.8398], ["O", 0.8459, 0.4867, 0.9131], ["Hf", 0.819, 0.6334, 0.847], ["O", 0.9662, 0.4878, 0.6614], ["O", 0.6223, 0.1603, 0.7017], ["Hf", 0.8503, 0.9899, 0.9306], ["Be", 0.1395, 0.6197, 0.8386], ["O", 0.3315, 0.3244, 0.9089], ["O", 0.0118, 0.1153, 0.7291], ["O", 0.1569, 0.8581, 0.9599], ["O", 0.666, 0.8158, 0.6594], ["O", 0.7796, 0.0582, 0.7054], ["Be", 0.281, 0.5105, 0.8162], ["O", 0.4659, 0.4919, 0.9575], ["Hf", 0.4974, 0.9621, 0.839], ["Be", 0.936, 0.5242, 0.7593], ["Be", 0.0071, 0.1581, 0.8296], ["Be", 0.691, 0.3947, 0.8989], ["O", 0.3978, 0.1487, 0.6596], ["O", 0.3392, 0.4226, 0.7189], ["Be", 0.03, 0.2877, 0.8815], ["O", 0.586, 0.4461, 0.9167], ["O", 0.9758, 0.0107, 0.8224], ["Hf", 0.2769, 0.4765, 0.9333], ["Be", 0.9968, 0.3817, 0.7966], ["O", 0.3254, 0.2116, 0.7998], ["Be", 0.3341, 0.196, 0.6838], ["Be", 0.1172, 0.7869, 0.7462], ["Hf", 0.5014, 0.4698, 0.8748], ["O", 0.2199, 0.0041, 0.9032], ["O", 0.9859, 0.9836, 0.9631], ["Be", 0.6315, 0.9104, 0.7882], ["O", 0.6794, 0.4531, 0.8674], ["Hf", 0.7457, 0.6469, 0.774], ["O", 0.106, 0.4022, 0.9057], ["Be", 0.7337, 0.1716, 0.8828], ["Hf", 0.9862, 0.154, 0.685], ["Hf", 0.6751, 0.1599, 0.9394], ["Hf", 0.1686, 0.0369, 0.9424], ["Be", 0.344, 0.1432, 0.8305], ["O", 0.6421, 0.7388, 0.7535], ["O", 0.7203, 0.0283, 0.7634], ["O", 0.4785, 0.874, 0.7956], ["O", 0.6546, 0.5113, 0.8089], ["Hf", 0.1912, 0.8421, 0.873], ["O", 0.6856, 0.3428, 0.6619], ["O", 0.4978, 0.7818, 0.8522], ["O", 0.8239, 0.1909, 0.6599], ["O", 0.6486, 0.5608, 0.7037], ["Hf", 0.0151, 0.5153, 0.8914], ["O", 0.3504, 0.1983, 0.9578], ["Be", 0.1837, 0.8139, 0.6925], ["O", 0.7899, 0.8068, 0.9108], ["O", 0.9452, 0.2479, 0.816], ["Hf", 0.4452, 0.5926, 0.7455], ["O", 0.2236, 0.6299, 0.8689], ["O", 0.0505, 0.0916, 0.9126], ["O", 0.2516, 0.9023, 0.7635], ["O", 0.895, 0.8735, 0.7682], ["O", 0.8507, 0.7141, 0.6587], ["O", 0.9042, 0.3767, 0.7695], ["O", 0.9821, 0.5748, 0.8516], ["O", 0.9006, 0.3005, 0.8717], ["Hf", 0.8473, 0.6604, 0.7013], ["O", 0.4575, 0.6918, 0.7042], ["Hf", 0.3892, 0.1039, 0.7724], ["Be", 0.3789, 0.913, 0.6736], ["O", 0.8314, 0.572, 0.7463], ["Be", 0.1018, 0.712, 0.9441], ["O", 0.2215, 0.851, 0.6595], ["O", 0.5836, 0.1966, 0.759], ["O", 0.2976, 0.6297, 0.9583], ["O", 0.0736, 0.6569, 0.7656], ["O", 0.4535, 0.4618, 0.66], ["Be", 0.4405, 0.3517, 0.9368], ["Be", 0.3841, 0.667, 0.8731], ["Be", 0.6764, 0.0805, 0.6811], ["O", 0.5288, 0.9737, 0.6604], ["Hf", 0.4477, 0.413, 0.8045], ["O", 0.3298, 0.8509, 0.7045], ["O", 0.4736, 0.3004, 0.7014], ["O", 0.6919, 0.1142, 0.8484], ["O", 0.0013, 0.5681, 0.9603], ["O", 0.1469, 0.5259, 0.8106], ["O", 0.0625, 0.7714, 0.7139], ["Be", 0.5192, 0.7592, 0.673], ["O", 0.8222, 0.1295, 0.9609], ["O", 0.3797, 0.6703, 0.6547], ["Hf", 0.2652, 0.7466, 0.7861], ["Be", 0.557, 0.2347, 0.6828], ["Be", 0.3202, 0.7131, 0.7155], ["O", 0.9424, 0.9956, 0.6588], ["O", 0.372, 0.4863, 0.8391], ["O", 0.5091, 0.025, 0.9593]]}, "definitions": "The barrier for holes is the channel's valence edge less the insulator's, and that for electrons is the insulator's conduction edge less the channel's. By our own rule, the glass's valence edge passes over one filled level for every 20 anions, which in oxides usually puts it 0.2 to 0.7 eV under the highest, and with nitrogen can put it further. Its conduction edge passes over up to as many empty levels that are spread over fewer than ten atoms.", "run_times": ["r²SCAN and HSE06 on the channel's crystal (4 atoms): 11 s on 16 vCPUs (Intel Xeon).", "melt, quench and vibrations of the glass with PET-MAD, 6 runs (120 atoms): 1,316 to 4,186 s each on 4 vCPUs (AMD EPYC, Intel Xeon).", "r²SCAN relaxation of the glass in the DFT code, 6 runs (120 atoms): 196 to 1,055 s each on 16 vCPUs (AMD EPYC, Intel Xeon).", "levels of the glass in the DFT code, once with HSE06 and twice with dielectric-dependent PBE0, 6 runs (120 atoms): 458 to 954 s each on 16 vCPUs (AMD EPYC, Intel Xeon).", "melt and quench of the insulator on the channel with PET-MAD, 10 runs (304 atoms): 1,325 to 2,072 s each on 16 vCPUs (AMD EPYC, Intel Xeon).", "r²SCAN relaxation of the stack in the DFT code, 10 runs (394 atoms): 424 to 914 s each on 16 vCPUs (AMD EPYC, Intel Xeon)."]}